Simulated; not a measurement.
{"material": "AlN with Mg on 8.33% of the cation sites and Ti on 8.33% of the cation sites, as a (0001) film at +3% biaxial strain", "wanted": "its permittivity, stiffness and piezoelectric constants", "series": ["AlN with 4 Mg on cation sites and 4 Ti on cation sites, in a cell of 48 formula units, as a film: the strain changes", "AlN with 4 X on cation sites and 4 Ti on cation sites, in a cell of 48 formula units, as a film at +3% strain: the element X changes", "AlN with 4 Mg on cation sites and 4 X on cation sites, in a cell of 48 formula units, as a film at +3% strain: the element X changes", "AlN with n Mg on cation sites and n Ti on cation sites, in a cell of 48 formula units, as a film at +3% strain: the number n changes"], "method": "Plane-wave PAW DFT in our DFT code, at 0 K, in a neutral periodic cell of 48 formula units, Al40Mg4Ti4N48, with a smooth cutoff centred at 570 eV (510 in HSE06). Structures were searched with the learned potential PET-MAD, and relaxed on the forces of r²SCAN+rVV10. The cations are in one fixed quasi-random arrangement. The film is a bulk cell with no surfaces, whose plane is held at this strain from the same composition's stress-free wurtzite phase (positive is tensile). Its height is free. Values in r²SCAN, PBEsol and LDA are each relaxed again in that functional, on its own lattice. Gaps are between the last filled and the first empty level on four k-points that include Γ, after a search for lower electronic states, and HSE06's are on the r²SCAN+rVV10 structures. Optical permittivities and Born charges are by perturbation theory, on k-points that our DFT code refines. The ions' harmonic response, the stiffness and the Berry phases are by finite differences on the k-point (¼, ¼, ¼).", "definitions": "Permittivities are relative and at fixed strain, stiffnesses are at fixed field, and piezoelectric constants are the proper ones. All are those of one domain, with no part from moving walls, hopping defects or a change of phase. Axis 3 is c, from a cation to the anion that it bonds along c, and the tensors are averaged about it. d33f = e33/C33 and e31f = e31 − e33·C13/C33 are a clamped film's, kt² = e33²/(e33² + ε₀·ε33·C33), and the sound speed is the longitudinal one at open circuit. Stiffnesses are the slopes of the stress in the strained state, and C13 is that of σ3. The effective polar frequency is that at which one vibration with all the Born charges' strength would give the ions' part of the permittivity. The shifts are means along axis 3, for a field or a strain along it, and linearity is tested only there. Coordinations are Hoppe's effective ones.", "known_errors": ["Mean errors of r²SCAN+rVV10 against measurements at room temperature, with marks that were set beforehand: undoped wurtzites' stiffness, 5% on 15 values (mark 10%); undoped wurtzites' piezoelectric constants, 17% on 6 values (mark 20%); undoped wurtzites' static permittivity, 8% on 5 values (mark 15%); AlScN's stiffness, 5% on 14 values (mark 10%) and 8% on 6 changes with doping (mark 50%); AlScN's piezoelectric constants e, 10% on 11 values (mark 20%) and 22% on 2 changes with doping (mark 50%); AlScN's piezoelectric constants d, 13% on 7 values (mark 30%); d33 in wurtzite alloys other than AlScN, 57% on 4 values (mark 30%), which misses; their gain in d33, 37% on 6 changes with doping (mark 50%); AlN alloys' coupling, 36% on 7 values (mark 30%) and 65% on 2 changes with doping (mark 50%), which misses; AlN alloys' sound speed, 6% on 5 values (mark 7%) and 20% on 3 changes with doping (mark 50%); AlN alloys' static permittivity, 19% on 8 values (mark 20%); wurtzites' optical permittivity, 12% on 11 values (mark 10%) and 37% on 5 changes with doping (mark 50%), which misses.", "For AlN and its alloys alone, the sizes were off by these amounts: static permittivity −35 to +15% (9 values); constants e −13 to +24% (14 values); constants d −22 to +28% (9 values); coupling −4 to +94% (7 values); stiffness −16 to +14% (19 values); optical permittivity −6 to −3% (3 values).", "Most alloys' measured values are films' or resonators', and laboratories differ by up to about half, so that error may not all be the method's. Strained films, GaN's piezoelectric constants and hosts other than AlN, GaN and ZnO weren't checked against measurements.", "Against denser k-meshes, in three alloys, the semilocal permittivities, stiffnesses and e33 moved by 0.2% at most, and the shears' e by under 2%.", "In 8 polar cells VASP, along our DFT code's patterns of shifts, differed on average by 12.6% in the ions' part of ε33, 1.2% in e33 and 0.3% in C33.", "In 12 nitride alloys, the standard deviation between two or three quasi-random arrangements was 0 to 8% in e33, 1 to 12% in d33f and 0 to 5% in ε33."], "phases": {"wurtzite": {"static_permittivity_33": {"r²SCAN+rVV10": 12.21, "r²SCAN": 12.16, "PBEsol": 13.36, "LDA": 13.1}, "static_permittivity_11": {"r²SCAN+rVV10": 9.15, "r²SCAN": 9.2, "PBEsol": 9.74, "LDA": 9.5}, "optical_permittivity_33": {"r²SCAN+rVV10": 4.99, "r²SCAN": 4.96, "PBEsol": 5.49, "LDA": 5.4}, "optical_permittivity_11": {"r²SCAN+rVV10": 4.67, "r²SCAN": 4.66, "PBEsol": 5.09, "LDA": 5.01}, "e33_C_per_m2": {"r²SCAN+rVV10": 2.69, "r²SCAN": 2.61, "PBEsol": 2.88, "LDA": 3.0}, "e31_C_per_m2": {"r²SCAN+rVV10": -0.45, "r²SCAN": -0.41, "PBEsol": -0.5, "LDA": -0.55}, "e15_C_per_m2": {"r²SCAN+rVV10": -0.08, "r²SCAN": -0.06, "PBEsol": -0.11, "LDA": -0.12}, "d33f_pm_per_V": {"r²SCAN+rVV10": 12.34, "r²SCAN": 11.74, "PBEsol": 15.1, "LDA": 15.37}, "e31f_C_per_m2": {"r²SCAN+rVV10": -1.85, "r²SCAN": -1.71, "PBEsol": -2.21, "LDA": -2.4}, "thickness_coupling_kt2_percent": {"r²SCAN+rVV10": 23.5, "r²SCAN": 22.1, "PBEsol": 26.9, "LDA": 28.5}, "C33_GPa": {"r²SCAN+rVV10": 218, "r²SCAN": 222, "PBEsol": 191, "LDA": 195}, "C11_GPa": {"r²SCAN+rVV10": 322, "r²SCAN": 320, "PBEsol": 301, "LDA": 317}, "C12_GPa": {"r²SCAN+rVV10": 107, "r²SCAN": 103, "PBEsol": 106, "LDA": 114}, "C13_GPa": {"r²SCAN+rVV10": 114, "r²SCAN": 111, "PBEsol": 113, "LDA": 120}, "C44_GPa": {"r²SCAN+rVV10": 125, "r²SCAN": 125, "PBEsol": 116, "LDA": 121}, "sound_speed_along_c_km_per_s": {"r²SCAN+rVV10": 9.45, "r²SCAN": 9.46, "PBEsol": 9.05, "LDA": 9.15}, "gap_eV": {"r²SCAN+rVV10": 2.09, "r²SCAN": 2.1, "PBEsol": 1.79, "LDA": 1.77, "HSE06": 3.03}, "lattice_constants_A": {"r²SCAN+rVV10": [3.241, 4.853], "r²SCAN": [3.245, 4.865], "PBEsol": [3.25, 4.845], "LDA": [3.225, 4.8]}, "what_explains_them_in_r²SCAN+rVV10": {"c_over_a": 1.497, "mean_u": 0.3963, "least_and_most_buckling_of_a_column_A": [0.35, 0.56], "volume_per_cation_site_A3": 22.08, "density_g_per_cm3": 3.197, "by_element": {"Al": {"coordination": 4.0, "bond_A": 1.916, "bader_charge_e": 2.5, "born_charge_11_33_e": [2.59, 2.8], "shift_against_N_pm_per_MV_per_cm": 0.28, "shift_against_N_pm_per_percent_of_strain": 1.32}, "Mg": {"coordination": 4.0, "bond_A": 2.08, "bader_charge_e": 1.7, "born_charge_11_33_e": [1.82, 2.17], "shift_against_N_pm_per_MV_per_cm": 0.33, "shift_against_N_pm_per_percent_of_strain": 1.77}, "Ti": {"coordination": 3.9, "bond_A": 1.948, "bader_charge_e": 2.06, "born_charge_11_33_e": [3.4, 4.0], "shift_against_N_pm_per_MV_per_cm": 0.43, "shift_against_N_pm_per_percent_of_strain": 2.12}, "N": {"coordination": 3.9, "bond_A": 1.927, "bader_charge_e": -2.39, "born_charge_11_33_e": [-2.59, -2.85]}}, "mean_stress_in_the_plane_GPa": 11.1, "effective_polar_frequency_11_33_per_cm": [605, 522], "ions'_part_of_the_permittivity_33": {"linear": 7.22, "between fields of ±1 MV/cm": 7.21}, "with_the_ions_clamped": {"e33_C_per_m2": -0.3, "C33_GPa": 380}, "ions'_part_of_e33_C_per_m2": {"linear": 2.99, "between strains of ±0.5%": 3.0}}}}, "changes": {"from": "AlN with Mg on 8.33% of the cation sites and Ti on 8.33% of the cation sites, as a (0001) film at 0% biaxial strain", "the wurtzite phase's static permittivity along c": {"r²SCAN+rVV10": 1.29, "r²SCAN": 1.22, "PBEsol": 1.59, "LDA": 1.59, "methods_agree_on_the_sign": "yes"}, "the wurtzite phase's e33, in C/m²": {"r²SCAN+rVV10": 0.86, "r²SCAN": 0.84, "PBEsol": 0.95, "LDA": 0.98, "methods_agree_on_the_sign": "yes"}, "the wurtzite phase's d33 with its plane clamped, in pm/V": {"r²SCAN+rVV10": 6.46, "r²SCAN": 6.06, "PBEsol": 8.31, "LDA": 8.54, "methods_agree_on_the_sign": "yes"}, "the wurtzite phase's thickness coupling kt², in %": {"r²SCAN+rVV10": 13.5, "r²SCAN": 12.7, "PBEsol": 15.7, "LDA": 16.6, "methods_agree_on_the_sign": "yes"}, "the wurtzite phase's C33, in GPa": {"r²SCAN+rVV10": -94, "r²SCAN": -90, "PBEsol": -94, "LDA": -101, "methods_agree_on_the_sign": "yes"}}, "r²SCAN+rVV10_structure_of_the_wurtzite_phase": {"cell_A": [[9.724, 0.0, 0.0], [0.0, 11.229, 0.0], [0.0, 0.0, 9.707]], "fractional_positions": {"Al": "0.9999 0.9989 0.9999; 0.1667 0.2477 0.9984; 0.0026 0.1639 0.2513; 0.1634 0.4100 0.2507; 0.9993 0.9988 0.5027; 0.1661 0.2468 0.5034; 0.9991 0.1664 0.7510; 0.1634 0.4128 0.7498; 0.0031 0.5009 0.9962; 0.1642 0.7523 0.9971; 0.0006 0.6679 0.2536; 0.1639 0.9215 0.2524; 0.9985 0.5011 0.5046; 0.1592 0.7558 0.5048; 0.9994 0.6684 0.7508; 0.1653 0.9191 0.7527; 0.3328 0.9986 0.9983; 0.5008 0.2511 0.9997; 0.3327 0.1677 0.2507; 0.4997 0.4088 0.2495; 0.4996 0.2447 0.5038; 0.3347 0.1618 0.7522; 0.3327 0.4968 0.0034; 0.4986 0.7519 0.9950; 0.5034 0.9254 0.2539; 0.5047 0.7562 0.5038; 0.4986 0.9174 0.7524; 0.8326 0.2492 0.9960; 0.6646 0.1625 0.2521; 0.6685 0.9986 0.5034; 0.8334 0.2458 0.5024; 0.6654 0.1667 0.7520; 0.8347 0.4175 0.7532; 0.6637 0.4992 0.9938; 0.8380 0.7518 0.9970; 0.8331 0.9230 0.2530; 0.6700 0.5001 0.5047; 0.8367 0.7531 0.5032; 0.6710 0.6693 0.7519; 0.8363 0.9171 0.7525", "Mg": "0.3321 0.0008 0.4979; 0.5014 0.4128 0.7459; 0.3322 0.6697 0.7505; 0.6675 0.0005 0.9931", "Ti": "0.3301 0.6687 0.2354; 0.3305 0.4979 0.4934; 0.8356 0.4141 0.2427; 0.6694 0.6693 0.2435", "N": "0.9989 0.0020 0.1962; 0.1640 0.2492 0.1946; 0.9992 0.1661 0.4467; 0.1572 0.4143 0.4452; 0.9994 0.0031 0.6978; 0.1650 0.2483 0.6991; 0.9990 0.1670 0.9475; 0.1673 0.4161 0.9478; 0.0040 0.5017 0.1959; 0.1610 0.7524 0.1972; 0.9982 0.6640 0.4472; 0.1525 0.9120 0.4425; 0.9997 0.4993 0.6994; 0.1540 0.7567 0.6973; 0.0010 0.6646 0.9486; 0.1649 0.9167 0.9512; 0.3325 0.0008 0.1996; 0.5014 0.2474 0.1977; 0.3314 0.1813 0.4420; 0.5075 0.4158 0.4477; 0.3309 0.9981 0.7097; 0.4992 0.2360 0.6945; 0.3332 0.1676 0.9504; 0.4972 0.4191 0.9612; 0.3307 0.4940 0.2080; 0.5019 0.7547 0.1979; 0.3325 0.6726 0.4408; 0.5125 0.9126 0.4452; 0.3191 0.4943 0.6810; 0.5135 0.7533 0.6955; 0.3315 0.6637 0.9733; 0.4885 0.9098 0.9467; 0.6691 0.0011 0.2059; 0.8346 0.2478 0.1973; 0.6688 0.1667 0.4478; 0.8346 0.4157 0.4414; 0.6700 0.0001 0.7018; 0.8345 0.2528 0.6971; 0.6672 0.1809 0.9446; 0.8352 0.4187 0.9535; 0.6641 0.4982 0.1969; 0.8379 0.7521 0.1978; 0.6700 0.6654 0.4406; 0.8348 0.9160 0.4490; 0.6809 0.5070 0.6963; 0.8349 0.7502 0.6974; 0.6682 0.6669 0.9540; 0.8470 0.9098 0.9448"}}, "run_times": ["one phase's search with PET-MAD, and its r²SCAN+rVV10 relaxations in our DFT code, 2 runs (96 atoms): 142 to 218 s each on 4 vCPUs (AMD EPYC).", "one phase's r²SCAN+rVV10 relaxations in our DFT code as a clamped film, with starts and steps from PET-MAD (96 atoms): 93 s on 8 vCPUs (Intel Xeon).", "r²SCAN+rVV10 relaxations and responses to fields and strains, for 1 phase, in our DFT code (96 atoms): 632 s on 16 vCPUs (AMD EPYC).", "the phases relaxed again in r²SCAN, in our DFT code, with steps from PET-MAD (96 atoms): 148 s on 8 vCPUs (Intel Xeon).", "r²SCAN relaxations and responses to fields and strains, for 1 phase, in our DFT code (96 atoms): 446 s on 16 vCPUs (Intel Xeon).", "the phases relaxed again in PBEsol, in our DFT code, with steps from PET-MAD (96 atoms): 135 s on 8 vCPUs (Intel Xeon).", "PBEsol relaxations and responses to fields and strains, for 1 phase, in our DFT code (96 atoms): 309 s on 16 vCPUs (AMD EPYC).", "the phases relaxed again in LDA, in our DFT code, with steps from PET-MAD (96 atoms): 95 s on 8 vCPUs (Intel Xeon).", "LDA relaxations and responses to fields and strains, for 1 phase, in our DFT code (96 atoms): 216 s on 16 vCPUs (AMD EPYC).", "HSE06 single points in our DFT code, with a search for lower electronic states (96 atoms): 217 s on 16 vCPUs (Intel Xeon)."]}